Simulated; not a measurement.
{"formula": "Li4B9S9", "space_group": "P-1", "property": "spin–orbit splittings at the band edges", "method": {"name": "r²SCAN with spin–orbit coupling", "program": "dft", "known_error": "In our tests on 11 semiconductors with no atom heavier than tellurium, r²SCAN's split-off energies were typically 5% under the measured ones (in Carrier and Wei, arXiv:cond-mat/0403409), while its gaps are usually too narrow, and its spin splittings have had only one test against measurement (Sakano et al., arXiv:1205.3005)."}, "notes": ["The bands, and so the gap, were made self-consistent with spin–orbit coupling, with no atom moved.", "The crystal has an inversion, which with time reversal keeps every level twofold, so no band's spins are split.", "Coordinates of k are in the reciprocal axes of the conventional cell.", "The remaining notes are on the crystal's structure and ground state.", "The gap in r²SCAN is typically 20 to 30% too narrow, by our tests."], "caution": "The crystal's structure or ground state is in some doubt; see the notes after the results.", "structure": {"cell": {"a": 9.434, "b": 8.824, "c": 9.366, "alpha": 89.88, "beta": 96.38, "gamma": 93.77}, "sites": [["Li", "2i", 0.2154, 0.3455, 0.3638], ["Li", "2i", 0.1145, 0.7041, 0.3925], ["Li", "2i", 0.1453, 0.4581, 0.9234], ["Li", "2i", 0.4901, 0.3852, 0.6358], ["B", "2i", 0.2341, 0.6658, 0.1448], ["B", "2i", 0.2274, 0.1715, 0.674], ["B", "2i", 0.3528, 0.949, 0.0829], ["B", "2i", 0.3518, 0.0973, 0.9508], ["B", "2i", 0.3665, 0.903, 0.8996], ["B", "2i", 0.3708, 0.6991, 0.6738], ["B", "2i", 0.4531, 0.1245, 0.1218], ["B", "2i", 0.472, 0.8148, 0.038], ["B", "2i", 0.4705, 0.0512, 0.8262], ["S", "2i", 0.1057, 0.5131, 0.1815], ["S", "2i", 0.0956, 0.2057, 0.5311], ["S", "2i", 0.1923, 0.8621, 0.1592], ["S", "2i", 0.194, 0.1913, 0.8644], ["S", "2i", 0.2391, 0.7802, 0.7748], ["S", "2i", 0.3179, 0.5772, 0.5212], ["S", "2i", 0.4084, 0.6193, 0.0914], ["S", "2i", 0.4061, 0.1115, 0.6403], ["S", "2i", 0.439, 0.2597, 0.27]], "relaxed_in": "r²SCAN", "starting_structure": "a guess, made by putting other elements into another crystal's structure, and relaxing or resizing it with learned potentials"}, "values": {"r²SCAN_gap_without_the_coupling_eV": 3.01, "r²SCAN_gap_with_the_coupling_eV": 3.01, "valence_top_at": "zone-boundary point k = (0, 0.5, 0)", "conduction_bottom_at": "near k = (0, 0.33, −0.13)", "valence_spin_splitting_meV": 0, "valence_spin_splitting_coefficient_α_eV_Å": 0, "conduction_spin_splitting_meV": 0, "conduction_spin_splitting_coefficient_α_eV_Å": 0}, "ground_state": {"method": "r²SCAN", "program": "dft", "energy_above_hull_meV_per_atom": 0, "magnetic_order": "none"}, "notes_on_the_results": {"notes": ["Without the coupling, neither edge is a threefold level that lies clear of the other bands, so no split-off energy is given.", "The remaining notes are on the crystal's structure and ground state.", "The crystal's relaxation moved far from the starting structure."]}, "run_times": {"this_property": ["r²SCAN+SOC single point with band energies (44 atoms, 16 k-points, with a search for the band edges over many further k-points): 23 s on 16 vCPUs (AMD EPYC)."]}}